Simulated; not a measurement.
{"formula": "La2Ru2Sn2N", "space_group": "C2/m", "property": "orbital make-up of the electronic states", "method": {"name": "r²SCAN, with Löwdin's projections of the states", "program": "our DFT code", "known_error": "In our tests on 61 crystals, our DFT code and VASP agreed within 0.05 eV on a centre and 1 point on a share nine times in ten, but another choice of orbitals often changes a share by 10 to 60% of itself, and typically moves a centre by 0.1 eV, or by 0.3 for an early metal's d and 0.7 for a metal's p."}, "notes": ["Our DFT code projects the states on free atoms' orbitals, made orthogonal by Löwdin's method, and our own script averages over energy, so counts and shares are approximate.", "A shell's centre is the mean energy of the middle 80% of its filled states, over all its element's atoms, and its marks are the means around their 10% and 90% points. Its count includes its share of the bonds, so a formally empty shell has one too.", "What a shell has below the lowest energy that is counted, as in the 2s bands of N, O and F, is left out, so its count can be short.", "Energies are from the Fermi level, and states are counted down to −12 eV, or −17 for Sn 5s. A shell may have gaps between its marks, so its centre is a mean and needn't be a level. Weight in a distant band can pull a mark far out, and the centre too.", "Densities of states are of both spins, and are converged to about 5%, except beside narrow peaks and in dips. Those at the Fermi level are averaged over about 0.1 eV, so beside a steep edge they take in its tail.", "The rest of the states lies in shells that aren't named, such as most elements' outer s, or in no orbital, as between the atoms. Most metals' empty p shells aren't projected on, so their neighbours' counts and shares take in part of that weight.", "The d shell of La is wide enough to take in part of the neighbours' states, so its weight in the filled states and at the Fermi level can be too high.", "The f shell of La is empty in the free atom, so its count is mixed in from other states, and its weight in the filled states and at the Fermi level depends much on the projection.", "These states are calculated without spin–orbit coupling, which would split Sn 5p."], "values": {"filled_shells": {"La 5d": {"electrons_per_atom": 2.0, "centre_eV": -2.36, "lower_mark_eV": -6.6, "upper_mark_eV": -0.3}, "La 4f": {"electrons_per_atom": 0.2, "centre_eV": -1.81, "lower_mark_eV": -5.2, "upper_mark_eV": -0.2}, "Ru 4d": {"electrons_per_atom": 7.1, "centre_eV": -2.53, "lower_mark_eV": -5.7, "upper_mark_eV": -0.8}, "Sn 5s": {"electrons_per_atom": 1.3, "centre_eV": -7.79, "lower_mark_eV": -8.7, "upper_mark_eV": -4.3}, "Sn 5p": {"electrons_per_atom": 2.7, "centre_eV": -2.7, "lower_mark_eV": -4.4, "upper_mark_eV": -0.8}, "N 2p": {"electrons_per_atom": 3.8, "centre_eV": -5.56, "lower_mark_eV": -6.5, "upper_mark_eV": -2.7}}, "states_at_the_fermi_level_per_eV_per_atom": 0.51, "mean_states_per_eV_per_atom_in_ranges_from_the_fermi_level": {"−1.5 to 0 eV": 0.64, "−0.3 to 0 eV": 0.58, "0 to 0.3 eV": 0.59, "0 to 1.5 eV": 0.68}, "shares_at_the_fermi_level_percent": {"Ru 4d": 39, "La 5d": 29, "Sn 5p": 15, "N 2p": 6, "La 4f": 5, "Sn 5s": 1, "the rest": 5}, "states_at_the_fermi_level_per_eV_per_atom_of_its_element": {"La 5d": 0.52, "La 4f": 0.092, "Ru 4d": 0.7, "Sn 5s": 0.022, "Sn 5p": 0.26, "N 2p": 0.21}}, "structure": {"cell": {"a": 11.909, "b": 4.26, "c": 7.614, "beta": 127.8}, "sites": [["La", "4i", 0.4505, 0, 0.7279], ["Ru", "4i", 0.1791, 0, 0.0651], ["Sn", "4i", 0.1657, 0, 0.702], ["N", "2a", 0, 0, 0]], "relaxed_in": "r²SCAN", "starting_structure": "a calculated one from the Alexandria database"}, "ground_state": {"method": "r²SCAN", "program": "our DFT code", "energy_above_hull_meV_per_atom": 74, "magnetic_order": "none"}, "notes_on_the_results": {"notes": ["Within 1.5 eV of the Fermi level the density of states, per eV and atom and averaged over about 0.1 eV, is highest (1.22) at +0.95 eV. It stays above half of that from +0.78 to +1.38 eV. Within 1.5 eV of the Fermi level it is lowest (0.47) at +0.65 eV."]}, "run_times": {"this_property": ["Our DFT code, r²SCAN single point with density of states (7 atoms, 10×10×10 k-mesh, 18×18×18 k-mesh for the density of states): 68 s on 16 vCPUs (AMD EPYC)."]}}